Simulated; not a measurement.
{"material": "amorphous Ge₂Nb₂O₉ on monolayer WSe₂", "family": "amorphous insulators on monolayer channels", "design": {"channel": "WSe2", "host": "Ge", "guest": "Nb", "share": 0.5, "nitrogen": 0}, "what": "one cell of amorphous Ge₂Nb₂O₉", "formula": "Nb16Ge16O72", "method": "Quenched from the melt with the learned potential PET-MAD, which also gave the vibrations, and relaxed with its cell in r²SCAN (our DFT code). The gap with vibrations is from one snapshot, so its difference from the gap at rest is noisy. A gap is at Γ. It passes over one filled level for every 20 anions, and up to as many empty ones that are spread over fewer than ten atoms. The number of empty levels that are passed over is 0 in r²SCAN, 0 in HSE06, and in dielectric-dependent PBE0 0 at rest and 1 in the snapshot. So those four gaps may not all end on the same level. With no empty level passed over in each, and the same filled ones, the gaps would be 3.88, 4.96, 6.07 and 5.61 eV. Our DFT code is version 0.2.0, and VASP is version 6.6.1, in our patched build r10. PET-MAD gives forces in two ways, as the gradient of its energy and by a quicker direct prediction, which needn't agree with it. This cell was quenched with the gradient, and the glasses in the method's own check against measurements with the direct forces. The optical permittivity is from r²SCAN in VASP.", "check_against_measurements": {"summary": "This method failed its check, against 20 barriers for holes by photoemission on MoS₂ and WS₂ of one or more layers. A change of insulator was 1.31 eV off (root mean square), where 0.5 was allowed and predicting no change gives 1.28. The values were 1.0 eV off, and the worst, one each of TiO₂ and ZnO, 2.5 eV. Three changes of channel on silica were 0.95 eV off, against 0.57. Six conduction edges by internal photoemission were from 0.4 eV too low to 1.4 eV too high. These figures are from before hydrogen was tethered to the anions in the melt. The channel's gap, which the barrier for electrons subtracts, is unchecked, as are the density, the permittivity and the bonds.", "properties": {}}, "caveats": ["By our own rule, a cell is partly crystallised if its cations' strongest Bragg peak is over half a perfect crystal's. Glassy ones have 0.15 to 0.4 of it, and some lie between.", "The hybrid's gaps of these glasses can miss those of real films by about 2 eV either way. Silica's is 9.9 eV against a measured 8.9 (Afanas'ev and Stesmans, 2000)."], "quench_ps": 14.1, "partly_crystallised": false, "density_g_cm3": 3.862, "optical_permittivity_zz": 3.501, "gap_ev": {"r2scan": 3.88, "hse06": 4.962, "dielectric_dependent_pbe0": 6.066, "dielectric_dependent_pbe0_with_vibrations": 5.689}, "cations": {"Ge": {"anions_around": 4.062, "median_bond_angstrom": 1.749}, "Nb": {"anions_around": 5.562, "median_bond_angstrom": 1.945}}, "largest_force_left_ev_angstrom": 0.038, "structure_from_learned_potential": {"lattice_angstrom": [[11.793, 0.0, 0.0], [0.0, 11.793, 0.0], [0.0, 0.0, 11.793]], "sites_fractional": [["Ge", 0.9545, 0.9921, 0.4589], ["O", 0.0032, 0.0403, 0.0984], ["O", 0.1894, 0.4211, 0.2274], ["Ge", 0.9448, 0.2528, 0.3563], ["O", 0.997, 0.4694, 0.0869], ["O", 0.9958, 0.2611, 0.2166], ["O", 0.5272, 0.2026, 0.6956], ["O", 0.7826, 0.3904, 0.9973], ["O", 0.3148, 0.9481, 0.4229], ["O", 0.2041, 0.1185, 0.223], ["O", 0.41, 0.6369, 0.4703], ["O", 0.8113, 0.4833, 0.453], ["O", 0.6451, 0.5834, 0.8038], ["O", 0.9573, 0.7566, 0.1873], ["Nb", 0.3491, 0.8762, 0.1326], ["Ge", 0.889, 0.0143, 0.7216], ["O", 0.4207, 0.5973, 0.944], ["O", 0.547, 0.9741, 0.6163], ["Ge", 0.0685, 0.7103, 0.4954], ["Nb", 0.6821, 0.855, 0.6676], ["O", 0.8979, 0.9579, 0.3226], ["Ge", 0.2995, 0.4141, 0.6657], ["Nb", 0.3488, 0.1127, 0.3359], ["O", 0.5631, 0.5033, 0.5952], ["O", 0.4001, 0.0047, 0.2248], ["O", 0.6884, 0.1605, 0.56], ["O", 0.3593, 0.4076, 0.5324], ["Nb", 0.8568, 0.0314, 0.0345], ["O", 0.4514, 0.0248, 0.8344], ["O", 0.5378, 0.1737, 0.0213], ["O", 0.7384, 0.9915, 0.7404], ["O", 0.5159, 0.8063, 0.3697], ["Nb", 0.398, 0.4384, 0.9392], ["Ge", 0.5465, 0.1166, 0.5694], ["O", 0.6403, 0.3409, 0.1745], ["O", 0.7468, 0.763, 0.2967], ["O", 0.6168, 0.582, 0.3762], ["O", 0.2435, 0.4309, 0.9133], ["Nb", 0.4095, 0.8997, 0.7095], ["Ge", 0.3729, 0.7368, 0.9491], ["O", 0.9973, 0.917, 0.7485], ["Ge", 0.8497, 0.4952, 0.0782], ["Nb", 0.6644, 0.2818, 0.0392], ["Nb", 0.1862, 0.2764, 0.8631], ["O", 0.2363, 0.1424, 0.4526], ["O", 0.7672, 0.1549, 0.0775], ["Ge", 0.891, 0.7585, 0.0534], ["O", 0.862, 0.9699, 0.5721], ["O", 0.3974, 0.4895, 0.3101], ["Nb", 0.7309, 0.2096, 0.7096], ["Nb", 0.964, 0.758, 0.776], ["Ge", 0.6387, 0.7281, 0.3928], ["Nb", 0.476, 0.4921, 0.4539], ["O", 0.9531, 0.7846, 0.4361], ["O", 0.8125, 0.769, 0.7353], ["O", 0.2911, 0.0045, 0.657], ["O", 0.145, 0.2727, 0.0482], ["O", 0.5559, 0.3724, 0.908], ["O", 0.8032, 0.8829, 0.0658], ["O", 0.8, 0.2843, 0.3425], ["O", 0.7954, 0.4997, 0.2157], ["O", 0.7243, 0.3645, 0.7107], ["O", 0.4143, 0.4496, 0.7591], ["O", 0.046, 0.7217, 0.6403], ["O", 0.1557, 0.1289, 0.9044], ["O", 0.6719, 0.1862, 0.8565], ["O", 0.4665, 0.8257, 0.036], ["Nb", 0.1502, 0.1007, 0.08], ["O", 0.2412, 0.2838, 0.7106], ["O", 0.9729, 0.795, 0.9371], ["O", 0.6826, 0.7769, 0.5284], ["O", 0.0084, 0.6037, 0.8234], ["O", 0.0523, 0.3587, 0.8253], ["O", 0.3723, 0.2557, 0.2739], ["O", 0.25, 0.9829, 0.0527], ["O", 0.9767, 0.1358, 0.4354], ["O", 0.0152, 0.3549, 0.435], ["O", 0.3618, 0.2557, 0.8964], ["O", 0.9476, 0.465, 0.6442], ["O", 0.2605, 0.7613, 0.0409], ["O", 0.5628, 0.8118, 0.7495], ["O", 0.3963, 0.4029, 0.0922], ["Ge", 0.3349, 0.3908, 0.2262], ["Nb", 0.4947, 0.1677, 0.8672], ["O", 0.3862, 0.8157, 0.5849], ["O", 0.8846, 0.165, 0.7051], ["O", 0.4716, 0.128, 0.4445], ["O", 0.8863, 0.0453, 0.8889], ["Ge", 0.8856, 0.8099, 0.3061], ["O", 0.5813, 0.3739, 0.4001], ["Ge", 0.053, 0.4864, 0.7463], ["Ge", 0.2231, 0.0125, 0.5246], ["Nb", 0.3587, 0.7797, 0.4187], ["Ge", 0.9525, 0.4718, 0.498], ["O", 0.0433, 0.5745, 0.4452], ["O", 0.3199, 0.7859, 0.2578], ["O", 0.0887, 0.9519, 0.5157], ["O", 0.3463, 0.8, 0.8181], ["Ge", 0.0796, 0.3637, 0.1482], ["O", 0.2029, 0.7441, 0.4522], ["O", 0.8257, 0.6303, 0.0215], ["Nb", 0.7182, 0.4222, 0.336], ["Nb", 0.5925, 0.4626, 0.7453], ["O", 0.1857, 0.5097, 0.6779]]}, "structure_after_r2scan": {"lattice_angstrom": [[11.711, 0.217, -0.124], [0.217, 11.921, -0.027], [-0.124, -0.027, 11.71]], "sites_fractional": [["Ge", 0.9538, 0.996, 0.4571], ["O", 0.0084, 0.0373, 0.0998], ["O", 0.1866, 0.4208, 0.2245], ["Ge", 0.9494, 0.2576, 0.3544], ["O", 0.9921, 0.4691, 0.0809], ["O", 0.9979, 0.2644, 0.2138], ["O", 0.5287, 0.2002, 0.696], ["O", 0.778, 0.3927, 0.9932], ["O", 0.3123, 0.9515, 0.4218], ["O", 0.2052, 0.1202, 0.2201], ["O", 0.4084, 0.6391, 0.4684], ["O", 0.8184, 0.4954, 0.4432], ["O", 0.6385, 0.5794, 0.8117], ["O", 0.954, 0.7467, 0.193], ["Nb", 0.352, 0.876, 0.133], ["Ge", 0.891, 0.01, 0.7214], ["O", 0.4124, 0.5946, 0.9431], ["O", 0.5469, 0.9726, 0.6172], ["Ge", 0.072, 0.7054, 0.5005], ["Nb", 0.6826, 0.8526, 0.6724], ["O", 0.8986, 0.9513, 0.3226], ["Ge", 0.2983, 0.4099, 0.6603], ["Nb", 0.3458, 0.1136, 0.3343], ["O", 0.5593, 0.5036, 0.5995], ["O", 0.4003, 0.0027, 0.2264], ["O", 0.6891, 0.1562, 0.5607], ["O", 0.3595, 0.4079, 0.5276], ["Nb", 0.8585, 0.0293, 0.0391], ["O", 0.4558, 0.0263, 0.8358], ["O", 0.542, 0.1764, 0.023], ["O", 0.7406, 0.989, 0.7388], ["O", 0.5116, 0.8054, 0.3672], ["Nb", 0.3907, 0.4374, 0.9377], ["Ge", 0.5479, 0.1132, 0.5704], ["O", 0.6407, 0.3473, 0.1748], ["O", 0.7433, 0.7647, 0.3006], ["O", 0.6149, 0.5838, 0.3767], ["O", 0.2365, 0.4293, 0.9089], ["Nb", 0.4108, 0.9019, 0.7118], ["Ge", 0.3737, 0.7365, 0.9495], ["O", 0.0008, 0.912, 0.7528], ["Ge", 0.8435, 0.4987, 0.0717], ["Nb", 0.6662, 0.2844, 0.0406], ["Nb", 0.1861, 0.2731, 0.8567], ["O", 0.2336, 0.1462, 0.4516], ["O", 0.7731, 0.1589, 0.0805], ["Ge", 0.8893, 0.7565, 0.0562], ["O", 0.8644, 0.9723, 0.5701], ["O", 0.3948, 0.4897, 0.3079], ["Nb", 0.7306, 0.2069, 0.7117], ["Nb", 0.9704, 0.7557, 0.7816], ["Ge", 0.637, 0.7277, 0.395], ["Nb", 0.4754, 0.4935, 0.4541], ["O", 0.9495, 0.7765, 0.4441], ["O", 0.8174, 0.7679, 0.7391], ["O", 0.2915, 0.0094, 0.6581], ["O", 0.145, 0.2718, 0.0433], ["O", 0.5527, 0.3704, 0.9091], ["O", 0.804, 0.884, 0.069], ["O", 0.8041, 0.2948, 0.341], ["O", 0.7889, 0.5057, 0.2086], ["O", 0.7233, 0.3601, 0.7136], ["O", 0.4109, 0.445, 0.7584], ["O", 0.0543, 0.7167, 0.6465], ["O", 0.1539, 0.1292, 0.8978], ["O", 0.6737, 0.1844, 0.8591], ["O", 0.4703, 0.8168, 0.0392], ["Nb", 0.1505, 0.1019, 0.0748], ["O", 0.2435, 0.2817, 0.7042], ["O", 0.9763, 0.7901, 0.9444], ["O", 0.6793, 0.7723, 0.5336], ["O", 0.0114, 0.6007, 0.8291], ["O", 0.0501, 0.3567, 0.8173], ["O", 0.3721, 0.255, 0.2739], ["O", 0.2573, 0.9876, 0.048], ["O", 0.9738, 0.1362, 0.4286], ["O", 0.021, 0.3527, 0.4392], ["O", 0.3606, 0.2559, 0.8962], ["O", 0.944, 0.4746, 0.6409], ["O", 0.2599, 0.7683, 0.038], ["O", 0.5664, 0.8143, 0.7576], ["O", 0.3925, 0.4001, 0.0913], ["Ge", 0.3336, 0.3894, 0.2262], ["Nb", 0.4972, 0.1674, 0.8681], ["O", 0.3894, 0.8188, 0.5857], ["O", 0.8864, 0.1593, 0.7096], ["O", 0.4714, 0.1258, 0.4445], ["O", 0.8845, 0.0386, 0.8927], ["Ge", 0.884, 0.8046, 0.3116], ["O", 0.5856, 0.3792, 0.4003], ["Ge", 0.0522, 0.4868, 0.745], ["Ge", 0.222, 0.0183, 0.5237], ["Nb", 0.355, 0.7828, 0.4185], ["Ge", 0.9587, 0.4754, 0.4941], ["O", 0.056, 0.5704, 0.4473], ["O", 0.3122, 0.7909, 0.2573], ["O", 0.0898, 0.9567, 0.5169], ["O", 0.3484, 0.8036, 0.8186], ["Ge", 0.0781, 0.3637, 0.143], ["O", 0.2008, 0.7495, 0.4544], ["O", 0.8203, 0.6344, 0.0166], ["Nb", 0.7179, 0.4316, 0.3319], ["Nb", 0.5906, 0.4603, 0.7503], ["O", 0.1825, 0.506, 0.6739]]}, "run_times": ["r²SCAN and HSE06 on the channel in our DFT code, 2 runs (3 to 12 atoms): 24 to 45 s each on 16 vCPUs (AMD EPYC, Intel Xeon).", "melt and quench of the film with PET-MAD, 16 runs (142 atoms): 1,594 to 2,829 s each on 4 vCPUs (AMD EPYC).", "relaxation of the sheet on the film with PET-MAD and D3, 16 runs (178 atoms): 374 to 733 s each on 4 vCPUs (AMD EPYC).", "r²SCAN+rVV10 relaxation of the stack in our DFT code, 16 runs (178 atoms): 95 to 278 s each on 16 vCPUs (AMD EPYC, Intel Xeon).", "melt, quench and vibrations of the glass with PET-MAD, on its energy's gradient, 6 runs (104 atoms): 2,953 to 4,704 s each on 4 vCPUs (AMD EPYC).", "r²SCAN relaxation of the glass in our DFT code, 6 runs (104 atoms): 159 to 666 s each on 16 vCPUs (AMD EPYC).", "levels of the glass in our DFT code, once with HSE06 and twice with dielectric-dependent PBE0, 6 runs (104 atoms): 278 to 628 s each on 16 vCPUs (AMD EPYC, Intel Xeon)."]}